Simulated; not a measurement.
{"formula": "MnNi15Ge4", "space_group": "P4/mmm", "property": "electric field gradients and quadrupole couplings", "method": {"name": "r²SCAN", "program": "our DFT code", "known_error": "In our tests on 74 crystals, none a known magnet or with a U, 83 quadrupole couplings lay typically 10% from the measured ones, but small ones can be far off, and in four salts with nearly degenerate d orbitals Fe's Mössbauer splittings were mostly 1.6 to 3 times too large."}, "notes": ["The gradients are for atoms at rest. Vzz is the tensor's principal value of largest size. A coupling is the size of eQVzz/h, for the isotope's tabulated quadrupole moment Q (Stone, IAEA, INDC(NDS)-0833, 2021). A site's number counts its element's sites in the structure's order.", "The gradients are those of the magnetic state, whose order, uneven filling of the orbitals or slight distortion can give a site a gradient or an asymmetry that the structure's symmetry forbids. Where it makes a site's atoms differ, the largest is given. An NQR line leaves out the hyperfine field of that order, which would split it.", "The remaining notes are on the crystal's structure and ground state.", "r²SCAN can give a metal moments that are too large, or that the real one lacks, and can choose the wrong order."], "caution": "Some of these results are doubtful; see the notes after them.", "structure": {"cell": {"a": 3.54, "c": 17.682}, "sites": [["Mn", "1a", 0, 0, 0], ["Ni", "1c", 0.5, 0.5, 0], ["Ni", "2e", 0, 0.5, 0.5], ["Ni", "2h", 0.5, 0.5, 0.2017], ["Ni", "2h", 0.5, 0.5, 0.4004], ["Ni", "4i", 0, 0.5, 0.1008], ["Ni", "4i", 0, 0.5, 0.3003], ["Ge", "2g", 0, 0, 0.1994], ["Ge", "2g", 0, 0, 0.4003]], "relaxed_in": "r²SCAN", "starting_structure": "a calculated one from the Alexandria database"}, "values": {"sites": {"Mn": {"Vzz_1e21_V_per_m2": 0.41, "asymmetry": 0.0, "Vzz_axis": "along c", "isotope": "55Mn", "quadrupole_coupling_size_MHz": 3.26, "highest_NQR_line_MHz": 0.979}, "Ni1": {"Vzz_1e21_V_per_m2": 2.01, "asymmetry": 0.0, "isotope": "61Ni", "quadrupole_coupling_size_MHz": 7.87, "highest_NQR_line_MHz": 3.93}, "Ni2": {"Vzz_1e21_V_per_m2": -4.95, "asymmetry": 0.01, "isotope": "61Ni", "quadrupole_coupling_size_MHz": 19.4, "highest_NQR_line_MHz": 9.7}, "Ni3": {"Vzz_1e21_V_per_m2": -3.66, "asymmetry": 0.0, "isotope": "61Ni", "quadrupole_coupling_size_MHz": 14.4, "highest_NQR_line_MHz": 7.18}, "Ni4": {"Vzz_1e21_V_per_m2": -4.91, "asymmetry": 0.0, "isotope": "61Ni", "quadrupole_coupling_size_MHz": 19.2, "highest_NQR_line_MHz": 9.61}, "Ni5": {"Vzz_1e21_V_per_m2": -0.81, "asymmetry": 0.48, "isotope": "61Ni", "quadrupole_coupling_size_MHz": 3.16, "highest_NQR_line_MHz": 1.64}, "Ni6": {"Vzz_1e21_V_per_m2": -4.41, "asymmetry": 0.02, "isotope": "61Ni", "quadrupole_coupling_size_MHz": 17.3, "highest_NQR_line_MHz": 8.63}, "Ge1": {"Vzz_1e21_V_per_m2": 0.02}, "Ge2": {"Vzz_1e21_V_per_m2": 0.13, "asymmetry": 0.0, "isotope": "73Ge", "quadrupole_coupling_size_MHz": 0.63, "highest_NQR_line_MHz": 0.105}}}, "ground_state": {"method": "r²SCAN", "program": "our DFT code", "energy_above_hull_meV_per_atom": 9, "magnetic_order": "ferromagnetic", "kind_of_order_is_decided_in_this_method": false}, "notes_on_the_results": {"notes": ["By Löwdin's projections, Mn's d orbitals hold 5.68 electrons, and dxy + dx²−y² − (dxz + dyz)/2 − dz² is +0.01, with z along the axis of Vzz. These counts move charge from anions to cations, so they compare only between sites with like neighbours, and to about 0.03 electron. A positive imbalance makes Vzz more positive, but uneven p orbitals, which aren't counted, often outweigh it.", "The gradient at Ni1, Ni2, Ni3, Ni4, Ni5 and Ni6 is less sure than the known error says. In our repeats of gradients over 0.3 × 10²¹ V/m² that passed our other checks, our DFT code's and VASP's sizes differed by over a quarter at 17 of 48 sites of Ni and 12 of 44 of Ir, against 4% of all others.", "At Ni1, Ni2, Ni3, Ni4, Ni5, Ni6, Ge1 and Ge2, a coarser mesh of k-points may change the gradient by up to a quarter, or by 0.04 × 10²¹ V/m² where it is small.", "At Ge1 the asymmetry comes out as 0.00, and 73Ge's coupling and highest NQR line as 0.094 and 0.016 MHz. Only Vzz is given as a value, and it shows only that the gradient is near zero, since in a metal so small a one may be mostly the k-mesh's noise.", "The remaining notes are on the crystal's structure and ground state.", "The magnetic order is undecided, since the lowest states are too close to rank with confidence."]}, "run_times": {"this_property": ["Our DFT code, r²SCAN single point with electric field gradients, 2 runs (20 atoms, spin-polarised): 70 s (392 k-points) and 2.4 min (900 k-points) on 16 vCPUs (AMD EPYC).", "Our DFT code, r²SCAN single point (20 atoms, 968 k-points, spin-polarised): 8.5 min on 16 vCPUs (Intel Xeon).", "Together these used 3.2 vCPU-hours."]}}